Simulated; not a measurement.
{"fragment": "MoF3", "formula": "MoF3", "face": "Mo(321)", "about": "Part of a network of reactions for the thermal atomic layer deposition of Mo on itself. The slab was cut from the crystal at rev-vdW-DF2's lattice (a = 3.149 Å), and is 8.2 Å thick, with its lowest 45% of atoms held. It has narrow (110) terraces, between close-packed steps. In rev-vdW-DF2's tests of this slab with Cl, CO and an adatom, a finer k-mesh than the energies' moved an energy of adsorption by up to 0.02 eV (0.9%), a wider cell (where the site was the same) by 0.010 eV (0.5%), and more held layers by 0.007 eV (0.4%), where the percentages are of those energies' mean size.", "method": "Plane-wave PAW DFT. rev-vdW-DF2 made the structures and vibrations, from starts that learned potentials proposed, and r²SCAN+rVV10, optB88-vdW and RPBE are single points on those structures. optB88-vdW is close kin to rev-vdW-DF2, so their agreement shows little, and RPBE has no dispersion, so it binds large fragments too weakly. A star marks what is adsorbed. Each fragment is alone in its cell on a clean face, where a film that grows is crowded and rough. Energies are electronic, with no zero-point energy unless they say so. The slab is Mo66, with its lowest 30 atoms held, in a cell of 1.11 nm² by 25 Å, with a dipole correction. Its k-mesh is 2×2 shifted for structures and 3×3 for energies, which are extrapolated from a Gaussian smearing of 0.2 eV. Each energy had a search for lower electronic states. rev-vdW-DF2's also tested for a magnet, and the other methods have spin only where it found one. Free molecules and solids were relaxed in rev-vdW-DF2 too, in cells and meshes of their own, and each method has one cutoff for them and the slab. Atoms count as bonded within 1.22 times the sum of their covalent radii plus 0.1 Å, and hollows of different stacking aren't told apart. Wavenumbers are with the slab held still, so by the reduced mass the stretch of a bond to one of its atoms is too low, by up to about half where that atom is much the lighter.", "search": "The learned potential PET-MAD relaxed 112 starts, which were made by docking it at random sites. It then tried 64 changes to the lowest. Another learned potential relaxed 144 more starts. DFT relaxed 4 of the proposed structures.", "known_errors": ["Against 9 binding energies of H, O and small molecules on Ru, Rh and Ir, derived from measurements, the mean absolute error was 0.33 eV (29% of the mean size) in rev-vdW-DF2, 0.49 (43%) in r²SCAN+rVV10, 0.33 (29%) in optB88-vdW and 0.29 (25%) in RPBE. In rev-vdW-DF2, all of them were too strong. RPBE's error is mostly that of NH₃ and two alkanes, which it binds too weakly or not at all. In rev-vdW-DF2, 7 differences between them of over 0.2 eV (0.61 on average) were 25% off, and 100% had the right sign. So rev-vdW-DF2 missed our pass mark (0.2 eV and 25%, with differences under 50% off and 85% right in sign). Trends between faces are barely tested. No measured case had a halogen, a precursor or a large ligand, or was on Mo or a compound.", "In all 26 whole reactions that were checked against tabulated enthalpies (of metal halides, carbonyls and RuO₄), all four methods put the way from the gaseous precursor to the film too far uphill, by a mean 1.6 to 1.9 eV a molecule (47% to 57% of the mean size). Their spread doesn't show this error, and how it's shared among the steps is unknown.", "A random 75 early fragments were searched again, about three times as hard and from another seed. In rev-vdW-DF2 that found a state over 0.1 eV lower (3% of a mean formation energy) in 6 of them, by at most 0.8 eV. The larger ones among them had had about 50 to 65 starts on PET-MAD, where later ones have 112."], "first_starts_that_became_something_else_on_PET-MAD": {"MoF2* + F*": 54, "MoF* + 2 F*": 5}, "adsorption_energy_eV": {"reaction": "MoF3(g) → MoF3*", "unpaired_electrons_in_the_gas": 3, "rev-vdW-DF2": -5.18, "r²SCAN+rVV10": -5.27, "optB88-vdW": -5.12, "RPBE": -3.76, "range": "1.51 eV, 31% of their mean size (0.15 eV without RPBE)", "signs": "agree"}, "formation_energy_eV": {"reaction": "Mo(solid) + 3 HF(g) → MoF3* + 1.5 H2(g)", "rev-vdW-DF2": -3.67, "r²SCAN+rVV10": -4.13, "optB88-vdW": -3.95, "RPBE": -2.81, "range": "1.32 eV, 36% of their mean size (0.46 eV without RPBE)", "signs": "agree"}, "desorption": {"about": "Whole, by detailed balance with an ideal gas, assuming that every collision sticks with no barrier, on 15 sites a nm². It may react sooner. The adsorbate's atoms vibrate harmonically on a rigid slab, with imaginary modes and those under 50 cm⁻¹ raised to that, which understates the entropy of what is loosely bound.", "°C": [200, 300, 400], "rev-vdW-DF2_zero_point_change_on_adsorbing_eV": 0.02, "free_energy_of_adsorption_at_10_Pa_eV": {"rev-vdW-DF2": [-3.77, -3.48, -3.2], "r²SCAN+rVV10": [-3.86, -3.57, -3.29], "optB88-vdW": [-3.7, -3.42, -3.14], "RPBE": [-2.34, -2.06, -1.78]}, "log10_rate_constant_per_s": {"rev-vdW-DF2": [-36.3, -26.9, -20.3], "r²SCAN+rVV10": [-37.3, -27.6, -20.9], "optB88-vdW": [-35.6, -26.3, -19.8], "RPBE": [-21.1, -14.3, -9.6], "range": [16.2, 13.3, 11.3], "range_without_RPBE": [1.7, 1.3, 1.1]}}, "in_rev-vdW-DF2": {"bonded": "Mo to 6 Mo; F to 1 Mo (×3)", "bonds_to_the_slab_Å": {"Mo1–Mo(s)": [2.5, 2.63, 2.7, 3.0, 3.06, 3.07], "F2–Mo(s)": [2.11], "F3–Mo(s)": [2.17], "F4–Mo(s)": [2.06]}, "own_bonds_Å": {"Mo1–F2": 2.07, "Mo1–F3": 2.02, "Mo1–F4": 2.23}, "bader_charge_e": -1.23, "bader_charges_e": {"Mo1": 0.84, "F2": -0.69, "F3": -0.69, "F4": -0.69}, "work_function_eV": {"clean": 4.45, "with_it": 4.81}, "d_band_centre_of_the_bonded_atoms_when_clean_eV": -0.2, "largest_move_of_a_slab_atom_Å": 0.16, "wavenumbers_cm-1": "83 112 123 127 182 188 198 277 283 392 432 471", "poses_and_their_eV_above_it_on_the_structures_mesh": [["Mo to 6 Mo; F to 1 Mo (×3)", 0.0], ["Mo to 6 Mo; F to 1 Mo (×3)", 0.19], ["Mo to 6 Mo; F to 2 Mo; F to 1 Mo (×2)", 0.25]], "structure_Å": "Mo1 0.00 0.00 0.85; F2 -1.86 0.44 1.66; F3 1.95 -0.04 1.40; F4 -0.39 -1.83 2.07; Mo(s) -0.81 0.26 -1.50; Mo(s) 1.18 -1.63 -1.45; Mo(s) 0.15 2.65 -0.69; Mo(s) 2.14 0.80 -0.59; Mo(s) -0.73 -2.42 0.12; Mo(s) -2.84 -0.51 0.04"}, "doubts": ["Some of these results are doubtful; see the notes after them."], "notes_on_the_results": {"doubts": ["In DFT 1 of its 4 starts didn't stay whole, and the lowest of those became MoF2* + F*, so this minimum may be a high and short-lived one, whose energy is no guide to how strongly the face binds it."]}, "run_times": ["a search for a fragment's poses with the learned potential PET-MAD (70 atoms): 404 s on 16 vCPUs (AMD EPYC).", "relaxations with a learned potential, and not DFT (70 atoms): 14 s on one shared H100.", "rev-vdW-DF2 relaxation of a slab, 5 runs (66 to 70 atoms): 29 to 264 s each on 16 vCPUs (AMD EPYC, Intel Xeon).", "rev-vdW-DF2 single point on a slab, with a search for lower electronic states, 3 runs (66 to 70 atoms): 16 to 572 s each on 16 vCPUs (AMD EPYC, Intel Xeon).", "r²SCAN+rVV10 single point on a slab, with a search for lower electronic states, 2 runs (66 to 70 atoms): 117 to 181 s each on 16 vCPUs (AMD EPYC).", "optB88-vdW single point on a slab, with a search for lower electronic states, 2 runs (66 to 70 atoms): 36 to 91 s each on 16 vCPUs (AMD EPYC, Intel Xeon).", "RPBE single point on a slab, with a search for lower electronic states, 2 runs (66 to 70 atoms): 34 to 82 s each on 16 vCPUs (AMD EPYC, Intel Xeon).", "rev-vdW-DF2 force constants of an adsorbate by finite differences in the DFT code (70 atoms): 316 s on 16 vCPUs (AMD EPYC)."]}